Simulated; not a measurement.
{"formula": "NbFeB3", "space_group": "Cmcm", "property": "Bader charges", "method": {"name": "r²SCAN, with Bader's analysis of the density", "program": "our DFT code", "known_error": "In our tests on over 100 crystals, our DFT code's and VASP's mean charges of an element differed by 0.01 e in the median, and by about 0.3 e at most, in perchlorates, where our DFT code's match a calculation with all the electrons."}, "notes": ["Sites are numbered by element in the order of the structure's list, and are given only where an element's atoms differ by 0.05 e or more.", "A Bader charge is not an oxidation state: in a salt it's usually smaller, and in an alloy it also counts how the atoms share the space.", "Our own script averages the atoms' charges, and gives any maximum of the density on a bond between two like atoms of a non-metal or metalloid to those atoms.", "Electrons between the atoms, as in an electride, count as an atom's unless the density has a maximum there.", "The remaining notes are on the crystal's structure and ground state.", "r²SCAN puts the magnetic metals Cr, Fe and Co too low in energy beside many of their compounds, so one that has been made can seem unstable, most of all where that element is among its competing phases.", "r²SCAN can give a metal moments that are too large, or that the real one lacks, and can choose the wrong order."], "caution": "The crystal's structure or ground state is in some doubt; see the notes after the results.", "structure": {"cell": {"a": 3.232, "b": 18.007, "c": 3.032}, "sites": [["Nb", "4c", 0, 0.0756, 0.25], ["Fe", "4c", 0, 0.7959, 0.25], ["B", "4c", 0, 0.3721, 0.25], ["B", "4c", 0, 0.4745, 0.25], ["B", "4c", 0, 0.6806, 0.25]], "relaxed_in": "r²SCAN", "starting_structure": "a calculated one, made by putting other elements into a structure from the Materials Project or the Crystallography Open Database and relaxing it with the learned potential PET-OMat"}, "values": {"mean_charges_e": {"Nb": 1.46, "Fe": 0.49, "B": -0.65}, "charges_of_unlike_sites_e": {"B1": -0.72, "B2": -0.77, "B3": -0.46}, "mean_basin_volumes_Å3": {"Nb": 10.9, "Fe": 9.5, "B": 7.9}}, "ground_state": {"method": "r²SCAN", "program": "our DFT code", "energy_above_hull_meV_per_atom": 24, "magnetic_order": "antiferromagnetic"}, "notes_on_the_results": {"notes": ["The remaining notes are on the crystal's structure and ground state.", "A non-collinear magnetic order, of which none was calculated, is likely to be lower.", "In its magnetic order, a distortion shifts atoms by up to 0.02 Å, which is averaged out in the structure that is given."]}, "run_times": {"this_property": ["Our DFT code, r²SCAN single point with Bader charges (20 atoms, 480 k-points, spin-polarised): 59 s on 16 vCPUs (AMD EPYC)."]}}